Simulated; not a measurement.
{"formula": "Rh3SBr7", "space_group": "P3m1", "property": "one free layer's structure and bands, and the energy to peel it off the crystal", "method": {"name": "r²SCAN+rVV10, with HSE06 for the gap that is marked so", "program": "dft", "known_error": "In our tests its exfoliation energies lay within the wide scatter of measurements for three crystals and 35% under the one measurement for a fourth, the gaps of 11 monolayers were on average a fifth narrower than tunnelling spectra give on a substrate (which itself narrows them), and the ionisation energies of three dichalcogenides were within 0.15 eV of the usual values on a substrate, so that with the narrow gaps their affinities came out 0.4 to 0.6 eV too large, while wide-gap BN's ionisation energy was 1.5 eV too small. Those tests were all without HSE06."}, "notes": ["The layer is polar, so its ionisation energies and affinities are for its lower face and then its upper one, by the heights in its structure.", "The layer's values leave out spin–orbit coupling.", "The shortest contact between the crystal's layers is Br–Br.", "The layer was relaxed with about 14 Å of vacuum between its images, keeping its symmetry, and wasn't tested for distortions or unstable vibrations. Its cell is converged to about 0.3% by its stress, with any steps made between relaxations in fixed cells.", "The space group and the ground state are the bulk crystal's, as are the sizes of the errors in the later notes, though their warnings about the method hold for the layer too.", "The remaining notes are on the crystal's structure and ground state.", "In our tests on compounds of Rh, Ir, Pd, Pt or Au with oxygen or a halogen, the gap in r²SCAN+rVV10 was typically 30 to 50% narrower than HSE06's, which may itself be too wide."], "caution": "Some of these results are doubtful; see the notes after them.", "values": {"exfoliation_energy_meV_per_Å2": 16.9, "exfoliation_energy_meV_per_atom": 69, "layer_band_gap_eV": 1.49, "layer_gap_is_direct": null, "layer_least_direct_gap_eV": 1.5, "layer_least_direct_gap_at": "M", "layer_band_gap_hse06_eV": 2.46, "layer_ionisation_energy_eV": [6.47, 6.27], "layer_electron_affinity_eV": [4.99, 4.79], "layer_step_in_vacuum_level_eV": 0.2, "layer_magnetic_order": "none", "layer_thickness_between_outermost_nuclei_Å": 2.87, "layer_strain_when_freed_percent": -0.3, "layer_spacing_in_the_crystal_Å": 5.89, "shortest_contact_between_layers_Å": 3.68}, "structure": {"free_layer": {"layer_group_in_its_standard_setting": "p3m1", "cell": {"a": 7.19, "b": 7.19, "gamma": 120.0}, "columns": ["element", "x", "y", "height_Å"], "atoms": [["Rh", 0.172, 0.3439, -0.05], ["Rh", 0.172, 0.828, -0.05], ["Rh", 0.6561, 0.828, -0.05], ["S", 0.3333, 0.6667, -1.167], ["Br", 0.3254, 0.1627, -1.436], ["Br", 0.8373, 0.1627, -1.436], ["Br", 0.8373, 0.6746, -1.436], ["Br", 0.0091, 0.5046, 1.403], ["Br", 0.4954, 0.5046, 1.403], ["Br", 0.4954, 0.9909, 1.403], ["Br", 0.0, 0.0, 1.436]], "relaxed_in": "r²SCAN+rVV10"}, "bulk_crystal": {"cell": {"a": 7.21, "c": 5.887}, "sites": [["Rh", "3d", 0.1613, 0.8387, 0], ["S", "1a", 0, 0, 0.1906], ["Br", "1b", "1/3", "2/3", 0.7544], ["Br", "3d", 0.497, 0.503, 0.2336], ["Br", "3d", 0.8382, 0.1618, 0.7535]], "relaxed_in": "r²SCAN+rVV10", "starting_structure": "a calculated one, made by putting other elements into a structure from the Materials Project or the Crystallography Open Database and relaxing it with the learned potential PET-OMat"}}, "ground_state": {"method": "r²SCAN+rVV10", "program": "dft", "energy_above_hull_meV_per_atom": 25, "magnetic_order": "none"}, "notes_on_the_results": {"notes": ["The layer's gap comes out indirect, with its valence top at K and its conduction bottom at M, but by under 0.1 eV, too little for the method to settle.", "In HSE06, by the DFT code, at the same positions and without spin–orbit coupling or a dipole correction, the layer's gap is 2.46 eV, indirect by 0.15 eV. The crystal's gap in HSE06 is 2.14 eV."]}, "run_times": {"this_property": ["r²SCAN+rVV10 single point, 8 runs (11 atoms): from 14 s to 27 s (both of those: 80 k-points) on 4 vCPUs (Intel Xeon), summing to 2.7 min.", "r²SCAN+rVV10 single point (11 atoms, 80 k-points): 10 s on 16 vCPUs (Intel Xeon).", "r²SCAN+rVV10 relaxation in a fixed cell, 3 runs (11 atoms, 16 k-points, cell with vacuum): from 28 s (6 steps) to 35 s (5 steps) on 4 vCPUs (Intel Xeon), summing to 94 s.", "r²SCAN+rVV10 single point with band energies (11 atoms, 16 k-points, bands at 14 k-points, cell with vacuum): 41 s on 4 vCPUs (Intel Xeon).", "r²SCAN+rVV10 single point with band energies (11 atoms, 16 k-points, bands at 18 k-points, cell with vacuum): 18 s on 16 vCPUs (Intel Xeon).", "HSE06 single point with band energies (11 atoms, 36 k-points, bands at 2 k-points, cell with vacuum): 92 s on 32 vCPUs (Intel Xeon).", "HSE06 single point with band energies (11 atoms, 80 k-points, bands at 3 k-points): 95 s on 16 vCPUs (Intel Xeon).", "Together these used 1.7 vCPU-hours."]}}